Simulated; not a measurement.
{"property": "binding of a point defect to a dislocation", "host": "InP", "host_structure": "zinc-blende", "dislocation": "perfect screw dislocation", "burgers_vector": "1/2⟨110⟩, 4.18 Å long", "line": "⟨110⟩", "form": "glide set, reconstructed with a double period, which in r²SCAN lies 0.01 eV/Å above the lowest form found", "defect": "Fe in place of In", "series": ["Substitutes for In, and its vacancy, at the perfect screw dislocation (glide set) in InP, by defect", "Fe in place of In at the dislocations of InP, by dislocation"], "definition": "The defect's energy in the perfect crystal less that at its best place found at the core, each over the same cell without it, so that a positive value means attraction. The defect is defined by the atoms added and removed, and may take any shape. The main value has the Fermi level at the middle of each method's own gap, and on each side the charge that HSE06 makes stable there, among those found. The cores' own bands keep their filling.", "cell": "A periodic cell of 576 atoms, 16.7 Å long along the line, has two straight dislocations of opposite sign. Each lies 20 Å from the nearest other, and the cell was strained to cancel its mean stress, except along the line. They were begun undissociated, and the cell is too small for widely split partials. One dislocation takes the defect.", "method": "Plane-wave PAW DFT in our DFT code, at 0 K, with no vibrations or spin–orbit coupling. Every run has a cutoff of 330 eV (the middle of its fade, and below the program's default for many elements) and Gaussian smearing of 0.01 eV. r²SCAN relaxed the structures, at its own lattice. The values in HSE06 and a dielectric-dependent r²SCAN hybrid (10.3% exact exchange, which is 1/ε∞ in r²SCAN) are single points on those. Each supercell's energy follows our DFT code's search for lower electronic states, magnetic ones included. The reference is a perfect supercell of 576 atoms with the same length along the line. Forces are under 0.02 eV/Å, at the k-point (¼, ¼, ¼). Charged cells have Kumagai and Oba's correction, with r²SCAN's static permittivity (a mean of 12.7), and the two cells are aligned by the potential at the atoms farthest from the cores. A charge counts only where our own test finds its carriers bound to the defect, and not spread through the cell or along a core. A carrier that only a hybrid's own relaxation would trap is missed.", "search": "At the core the learned potential PET-OMat made 64 relaxations, from unlike sites and from random leaps. At each charge of the main search another learned potential relaxed 44 starts. DFT relaxed 16 structures: the lowest of those and some sites picked for their strain or bonding, and at other charges its own lowest. The perfect crystal was searched likewise, with 3 in DFT. At the charge 0 at the core, HSE06 was also run on a structure of lower spin (3 P at 2.29–2.34 Å, 1.8 Å from the core's middle), which in r²SCAN has 3 μB and lies 0.22 eV above the best. Each hybrid that ran at that charge takes the lower of the two, which in HSE06 is that structure.", "known_errors": "This kind of calculation missed its small check against measurements. In Si, r²SCAN binds neutral O 44% and neutral B 90% more strongly than measured, and neutral Au 53% more weakly, though measurements average over sites. A weaker check of sites, mostly against images of nitride alloys, passed with 9 of 10: in eight cases in GaN, AlN and diamond (four from one experiment) r²SCAN puts the solute on the observed side of the core, as its size alone would, and in GaN it picks the dislocation that gathers more Al, but not the one that gathers more Mg. Binding energies in other hosts, and the charge levels, are unchecked. In 15 repeats, a cell with 1.8 times the atoms changed r²SCAN's binding by 0.025 eV (3%) on average, and by up to 0.08 eV (20%) for a charged dopant in GaAs. In 5, a longer line changed it by 0.016 eV (1%) on average. In 29 random cases, two searches from different seeds, one twice as wide and neither with exchanges of atoms, gave main values within 0.05 eV in 25. For a vacancy and an interstitial in SiC they differed by 0.6 and 0.7 eV (19 and 66%). In 6 cases the energy at some charge differed by over 0.1 eV, so the other charges and the levels are less sure. On 67 bindings in 14 semiconductors, r²SCAN in VASP differed by 0.024 eV (2%) on average, and at most by 0.18 eV (43%), for Cu in InP. That leaves out five in which VASP ended in another spin state, and those in which it gave no value. In 58 tests of r²SCAN, PBEsol and RPBE on small cells, these settings gave forces within 0.5% of those at 600 eV with the default cores.", "charge": {"at_the_core": 1, "in_the_perfect_crystal": -1}, "binding_energy_eV": {"r²SCAN": 0.42, "HSE06": 0.7, "dielectric-dependent r²SCAN hybrid": 0.55}, "agreement": "All find attraction. They span 0.28 eV, or 50% of their mean size.", "by_charge": {"+1": {"r²SCAN at the core": "3 P at 2.30–2.32 Å, 4.0 μB", "r²SCAN in the perfect crystal": "leaves holes in a band"}, "0": {"r²SCAN at the core": "4 P at 2.34–2.40 Å, 5.0 μB", "r²SCAN in the perfect crystal": "4 P at 2.37–2.38 Å, 5.0 μB", "binding_eV": {"r²SCAN": 0.1, "HSE06": 0.19}}, "−1": {"r²SCAN at the core": "4 P at 2.42–2.47 Å, 4.0 μB", "r²SCAN in the perfect crystal": "4 P at 2.38–2.39 Å, 4.0 μB", "binding_eV": {"r²SCAN": 0.2, "HSE06": 0.24}}}, "charge_levels": {"about": "Transitions between the charges that count, in eV above the perfect crystal's valence edge, so with no shallow, hydrogen-like ones. HSE06 has only the charges that r²SCAN makes stable, or nearly so, in or near its gap, at the core or in the crystal. The core's are given only within the window in which the clean core stays neutral, as judged by the clean array's bands and by opening a bond to trap two carriers.", "r²SCAN": {"crystal's_gap": 1.03, "in_the_perfect_crystal": {"0/−1": 0.71}, "window": [0.25, 0.93], "at_the_core": {"+1/−1": 0.63}, "binding_eV_with_the_Fermi_level_at_the_window's_ends": [0.49, 0.2]}, "HSE06": {"crystal's_gap": 1.36, "in_the_perfect_crystal": {"0/−1": 0.62}, "window": [0.55, 1.25], "at_the_core": {"+1/−1": 0.91}, "binding_eV_with_the_Fermi_level_at_the_window's_ends": [0.89, 0.24]}}, "by_place": {"about": "r²SCAN's binding at each unlike place that it relaxed, with the charge 0 there and in the perfect crystal.", "columns": ["x from the core's middle (Å)", "y", "the clean site's volume (% over the crystal's)", "nearest atoms", "binding (eV)"], "rows": [[-4.8, 0.8, -2.7, "4 P at 2.34–2.40 Å", 0.1], [-2.4, 4.2, 0.0, "4 P at 2.36–2.39 Å", 0.09], [2.7, 0.7, -0.2, "4 P at 2.33–2.44 Å", 0.04], [10.0, -9.5, 0.1, "4 P at 2.37–2.38 Å", 0.0, "between the dislocations"], [2.6, 0.7, 5.9, "4 P at 2.39–2.50 Å", -0.11], [-1.5, 1.0, 10.8, "3 P at 2.29–2.34 Å, with 3 μB, for 5 in the crystal", -0.12], [-1.5, 1.0, 11.0, "3 P at 2.30–2.33 Å, with 3 μB, for 5 in the crystal", -0.13], [-1.4, 1.0, 11.0, "3 P at 2.31–2.37 Å", -0.18]]}, "structures_in_r²SCAN": {"about": "Of the main states. Atoms are given in Å from the guest, with z along the line, and at the core y normal to {111}. The crystal's nearest neighbours are 2.56 Å apart. A Löwdin charge depends on its basis, and suits only a comparison of the two places.", "clean_core": {"period_ang": 8.35, "in_8.35_ang_of_line": {"rings_of_3_4_5_or_7_atoms": {"5": 4, "7": 8}, "atoms_without_their_four_usual_neighbours": {"In bonded to 1 In and 3 P": 2, "P bonded to 3 In and 1 P": 2}}, "shortest_and_longest_bonds_ang": {"In–P": [2.52, 2.69], "P–P": [2.26, 2.26], "In–In": [2.95, 2.95]}, "least_and_greatest_bond_angle_deg": [90, 128]}, "at_the_core": {"ang_from_the_core's_middle": 1.9, "clean_site's_Voronoi_volume_percent_over_the_crystal's": 10.8, "clean_site's_neighbours": {"In": 1, "P": 3}, "electron's_potential_energy_at_the_clean_site_over_the_far_atoms'_eV": 0.17, "nearest_atoms": "3 P at 2.30–2.32 Å", "ang_off_its_site": 1.11, "host_atoms_that_moved_over_0.3_bonds": 1, "Lowdin_charge_e": 0.93, "moment_added_to_the_cell_muB": 4.0, "guest's_Hirshfeld_moment_muB": 3.34, "charge_correction_eV": 0.06, "atoms": ["Fe 0.00 0.00 0.00", "P -1.84 -1.04 0.92", "P 0.36 2.29 0.03", "P 1.85 -1.25 -0.62", "In -3.08 -0.18 -1.26", "P 2.01 -1.33 -2.86", "In -0.87 3.24 -1.98", "In -0.90 3.17 2.12", "P -1.93 -1.04 -3.37", "In 4.09 -0.33 0.64", "In 1.81 -3.77 -0.04", "In 2.77 3.11 -0.50", "In -1.80 -3.58 1.42", "In -3.24 -0.18 2.85", "In 0.30 -0.09 -4.33", "P -3.26 2.36 -1.66", "P -0.60 -4.49 -0.61"]}, "in_the_perfect_crystal": {"nearest_atoms": "4 P at 2.38–2.39 Å", "ang_off_its_site": 0.0, "host_atoms_that_moved_over_0.3_bonds": 0, "Lowdin_charge_e": 0.98, "moment_added_to_the_cell_muB": 4.0, "guest's_Hirshfeld_moment_muB": 3.34, "charge_correction_eV": 0.05, "atoms": ["Fe 0.00 0.00 0.00", "P -2.25 -0.79 0.00", "P -0.01 2.38 0.00", "P 1.13 -0.80 -1.94", "P 1.13 -0.80 1.94", "In -2.38 -3.33 0.00", "In 2.35 3.36 0.00", "In 0.02 -0.02 -4.11", "In 0.02 -0.02 4.11", "In -3.57 -0.02 2.03", "In -1.18 3.37 2.04", "In -3.57 -0.02 -2.04", "In -1.17 3.37 -2.04", "In 3.55 -0.02 -2.08", "In 1.20 -3.34 -2.08", "In 1.20 -3.34 2.08", "In 3.55 -0.02 2.08"]}}, "run_times": ["r²SCAN relaxation of the host alone in the dipole's cell, with a search for lower electronic states, in our DFT code (576 atoms): 54 s on one H200.", "a search of a defect's sites and shapes, with the learned potential PET-OMat, 2 runs (576 atoms): 140 to 147 s each on 16 vCPUs (AMD EPYC).", "r²SCAN relaxation of the defect in the dipole's cell, with a search for lower electronic states, in our DFT code, 16 runs (576 atoms): 110 to 264 s each on one H100.", "relaxations with a learned potential, and not DFT, 6 runs (576 atoms): 5 to 10 s each on one shared H100.", "r²SCAN relaxation of the host after the guest has left, in the dipole's cell, with a search for lower electronic states, in our DFT code (576 atoms): 77 s on one H100.", "HSE06 single point of the defect in the dipole's cell, with a search for lower electronic states, in our DFT code, 5 runs (576 atoms): 606 to 900 s each on one H100.", "HSE06 single point of the host alone in the dipole's cell, with a search for lower electronic states, in our DFT code (576 atoms): 109 s on one H200.", "r²SCAN relaxation of carriers that the clean core traps, in the dipole's cell, with a search for lower electronic states, in our DFT code, 3 runs (576 atoms): 59 to 450 s each on one H200.", "r²SCAN relaxation of carriers that the clean core traps, in the dipole's cell, with a search for lower electronic states, in our DFT code (576 atoms): 65 s on one H100.", "HSE06 single point of carriers that the clean core traps, in the dipole's cell, with a search for lower electronic states, in our DFT code, 2 runs (576 atoms): 107 to 114 s each on one H200.", "dielectric-dependent r²SCAN hybrid single point of the defect in the dipole's cell, with a search for lower electronic states, in our DFT code (576 atoms): 516 s on one H100.", "dielectric-dependent r²SCAN hybrid single point of the host alone in the dipole's cell, with a search for lower electronic states, in our DFT code (576 atoms): 151 s on one H100.", "r²SCAN relaxation of the host alone in the perfect supercell, with a search for lower electronic states, in our DFT code (576 atoms): 46 s on one H100.", "r²SCAN relaxation of the defect in the perfect supercell, with a search for lower electronic states, in our DFT code, 3 runs (576 atoms): 129 to 169 s each on one H100.", "HSE06 single point of the defect in the perfect supercell, with a search for lower electronic states, in our DFT code, 2 runs (576 atoms): 873 to 941 s each on one H100.", "HSE06 single point of the host alone in the perfect supercell, with a search for lower electronic states, in our DFT code (576 atoms): 111 s on one H200.", "dielectric-dependent r²SCAN hybrid single point of the defect in the perfect supercell, with a search for lower electronic states, in our DFT code (576 atoms): 758 s on one H100.", "dielectric-dependent r²SCAN hybrid single point of the host alone in the perfect supercell, with a search for lower electronic states, in our DFT code (576 atoms): 148 s on one H200."]}